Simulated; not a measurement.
{"formula": "Ni2V4O9", "space_group": "Cc", "property": "spontaneous polarisation and its reversal", "method": {"name": "r²SCAN+U (U = 2.4 eV on Ni and 1 eV on V), with a search for a non-polar structure from which the Berry phase could be followed, at 0 K", "program": "The DFT code, with our own scripts for that search", "known_error": "The error of these figures isn't known, since our tests against measurement counted no such run."}, "notes": ["The remaining notes are on the crystal's structure and ground state.", "In our tests on oxides, the gap in r²SCAN with a U missed measured ones by 0.5 eV on average, and was about as often too wide as too narrow.", "r²SCAN+U can choose the wrong magnetic order, or give one to a crystal that really has none."], "caution": "Some of these results are doubtful; see the notes after them.", "structure": {"cell": {"a": 9.607, "b": 4.997, "c": 12.372, "beta": 94.31}, "sites": [["Ni", "4a", 0, 0.0028, 0], ["Ni", "4a", 0.169, 0.503, 0.8275], ["V", "4a", 0.1046, 0.4938, 0.0916], ["V", "4a", 0.2715, 0.0031, 0.4302], ["V", "4a", 0.3359, -0.001, 0.6642], ["V", "4a", 0.4394, 0.5002, 0.7685], ["O", "4a", 0.0192, 0.336, 0.7273], ["O", "4a", 0.0845, 0.1292, 0.3529], ["O", "4a", 0.1436, 0.3206, 0.9722], ["O", "4a", 0.1897, 0.1653, 0.5664], ["O", "4a", 0.2552, 0.3584, 0.1887], ["O", "4a", 0.3102, 0.1914, 0.7981], ["O", "4a", 0.3555, 0.3313, 0.3942], ["O", "4a", 0.4206, 0.1416, 0.0284], ["O", "4a", 0.4731, 0.3005, 0.6389]], "relaxed_in": "r²SCAN+U (U = 2.4 eV on Ni and 1 eV on V)", "starting_structure": "a calculated one from the Materials Project"}, "values": {"spontaneous_polarisation_μC_per_cm2": null, "switching_barrier_upper_bound_meV_per_atom": null, "polar_well_depth_upper_bound_meV_per_atom": null, "ideal_switching_field_upper_bound_MV_per_cm": null}, "ground_state": {"method": "r²SCAN+U", "program": "dft", "energy_above_hull_meV_per_atom": 29, "magnetic_order": "ferrimagnetic", "kind_of_order_is_decided_in_this_method": false}, "notes_on_the_results": {"notes": ["No polarisation or barrier is given. The reference is a non-polar structure halfway to the reversed crystal, but a point on the way to it couldn't be calculated. Each atom is taken straight to a nearby place of its kind in the reversed copy, so routes on which a group turns far, and most on which layers slide, aren't tried.", "Relaxed with its symmetry held, the reference has space group C2/c, and came out 79.6 meV per atom above the crystal.", "With its own axes and origin, it has a = 9.719 Å, b = 5.111 Å, c = 12.209 Å and beta = 90.35°, with Ni at 8f (0.0837, 0.4968, 0.1069), V at 4a (0, 0, 0), V at 4e (0, 0.994, 0.25), V at 8f (0.1941, 0.491, 0.8396), O at 4e (0, 0.6265, 0.25), O at 8f (0.0652, 0.1951, 0.3709), O at 8f (0.0986, 0.3305, 0.9561), O at 8f (0.1494, 0.1212, 0.6053) and O at 8f (0.2258, 0.329, 0.2017).", "Another reference, in space group C2/c, lies 139 meV per atom above the crystal. It gives no polarisation, since a point on the way to it couldn't be calculated.", "The calculations for the lowest reference didn't settle, so no depth is given for the polar well.", "With a U this crystal's electrons have several states, which weren't searched again in the reference. That could therefore lie lower, so its energy, the well's depth and the field aren't given as values. Where a reference slides back into the crystal, it is relaxed again from a symmetric filling of the orbitals, which can leave it tens of meV per atom too high.", "The remaining notes are on the crystal's structure and ground state.", "The magnetic order is undecided, since the lowest states are too close to rank with confidence."]}, "run_times": {"this_property": ["r²SCAN+U relaxation, 2 runs (30 atoms, 72 k-points, spin-polarised, 17 steps): 4.4 to 7.0 min each on 16 vCPUs (AMD EPYC).", "r²SCAN+U single point, 2 runs (30 atoms, spin-polarised): 91 s (144 k-points) and 3.5 min (128 k-points) on 16 vCPUs (AMD EPYC).", "r²SCAN+U single point with band energies, 5 runs (30 atoms, spin-polarised): from 74 s (144 k-points, bands at 17 k-points) to 5.1 min (128 k-points, bands at 141 k-points) on 16 vCPUs (AMD EPYC), summing to 14 min.", "r²SCAN+U single point with Berry-phase polarisation, 17 runs (30 atoms, 50 k-points, spin-polarised): 2.5 to 4.4 min each on 16 vCPUs (AMD EPYC), summing to 54 min.", "r²SCAN+U single point with Berry-phase polarisation, with its SCF unconverged, 4 runs (30 atoms, 50 k-points, spin-polarised): 3.4 to 9.5 min each on 16 vCPUs (AMD EPYC), summing to 23 min.", "Together these used 29 vCPU-hours."]}}